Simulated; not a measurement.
{"formula": "LaY3Al8", "space_group": "R3m", "property": "plasma frequency and Fermi velocity", "method": {"name": "r²SCAN", "program": "The DFT code and BoltzTraP2 26.3.1", "known_error": "In our tests on 28 metals, its plasma frequencies missed the measured ones by 13% in the median and were mostly too high, most of all in the magnets Fe and FeSn, at 1.7 and 2.6 times the measured."}, "notes": ["BoltzTraP2 interpolated the bands from 663 irreducible k-points. The sums over the Fermi surface are at 300 K, without spin–orbit coupling. The plasma frequency is Drude's, unscreened. All electrons are taken to have one mean free path λ, which isn't calculated. Correlations that make electrons heavier are left out."], "values": {"plasma_frequency_eV": 3.05, "rms_fermi_velocity_1e5_m_per_s": 3.24, "resistivity_times_mean_free_path_1e-16_ohm_m2": 20.9, "lowest_plasma_frequency_eV": 2.89, "highest_plasma_frequency_eV": 3.13, "resistivity_times_mean_free_path_along_best_axis_1e-16_ohm_m2": 19.8, "resistivity_times_mean_free_path_along_worst_axis_1e-16_ohm_m2": 23.4}, "structure": {"cell": {"a": 5.605, "c": 27.489}, "sites": [["La", "3a", 0, 0, 0], ["Y", "3a", 0, 0, 0.125], ["Y", "3a", 0, 0, 0.5003], ["Y", "3a", 0, 0, 0.6251], ["Al", "3a", 0, 0, 0.3121], ["Al", "3a", 0, 0, 0.813], ["Al", "9b", 0.1662, 0.8338, 0.3977], ["Al", "9b", 0.1673, 0.8327, 0.8944]], "relaxed_in": "r²SCAN", "starting_structure": "a calculated one from the Alexandria database"}, "ground_state": {"method": "r²SCAN", "program": "dft", "energy_above_hull_meV_per_atom": 15, "magnetic_order": "none"}, "notes_on_the_results": {"notes": ["The plasma frequency is 3.13 eV in the ab plane and 2.89 along c, with a root mean square of 3.05. On their own k-mesh, these sums have 0.70 states per eV and atom at the Fermi level.", "The resistivity times λ is 19.8 × 10⁻¹⁶ Ω m² in the ab plane and 23.4 along c, with a harmonic mean of 20.9."]}, "run_times": {"this_property": ["r²SCAN single point with band energies (12 atoms, 196 k-points, bands at 42 k-points): 21 s on 4 vCPUs (AMD EPYC).", "r²SCAN single point with band energies, 6 runs (12 atoms, 196 k-points): from 12 s (bands at 98 k-points) to 22 s (bands at 320 k-points) on 16 vCPUs (AMD EPYC), summing to 1.8 min.", "BoltzTraP2, band interpolation and Boltzmann transport, 4 runs (12 atoms, 7 bands): from 3 s (42 irreducible k-points) to 7 s (663 irreducible k-points) on 4 vCPUs (AMD EPYC), summing to 19 s.", "Together these used 31 vCPU-minutes."]}}